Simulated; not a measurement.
{"material": "amorphous SiO₂/largely crystalline HfO₂ with an oxide layer of 75% In and 25% Ho", "family": "dipole layers between amorphous silica and largely crystalline hafnia", "design": {"dopant": "Ho", "codopant": "In", "share": 75}, "added_cations_1e14_per_cm2": {"Ho": 1.81, "In": 5.44}, "method": "Learned potentials made this structure. NEP89 quenched the two films, and PET-MAD relaxed them, and then, with every mass set to 25 u, melted the middle of the stack at 5000 K, held it at 3200 K for 4.5 ps, cooled it to 1400 K in 9 ps and then to 100 K, and relaxed it. r²SCAN in our DFT code at 500 eV (PAW, Γ point, dipole correction) then relaxed it for up to 12 steps, towards 0.12 eV/Å. Atoms tagged 0 stayed where the potentials put them, and those tagged 2 moved as one body. The undoped stacks' and crystalline oxides' values were calculated beforehand in our DFT code, with the same PAW files. A threshold shift is the vacuum step of a blank, which is the same stack with a layer of HfO₂, less this stack's. The learned potential is poor for open 4f shells, so it melted Y in place of Ho, and only the DFT relaxation tells the two apart. There Ho is trivalent, with its 4f electrons held in the core, so their levels are left out of the gap.", "check_against_measurements": "This method missed its check: for six elements, differences between mean shifts were 0.32 V off, where 0.25 was allowed and predicting no change gives 0.44. That supports a large change's direction, and not its size. The other quantities are unchecked. No measured shift was compared for Ho. No measured shift was compared for In.", "limits": "There is no silicon channel, gate metal or fixed charge, and the layer was put at the interface by hand. The potentials have no explicit long-range electrostatics. PET-MAD's energies favour large dipoles more than r²SCAN's do, so it probably exaggerates differences between layers. The slab's free faces can set its gap. The melt's height is fixed by an assumed volume for each oxide, which the added thickness mostly repeats.", "note": "This is one small glass. Its step scatters from glass to glass by 0.6 to 1.2 V, depending on the layer, so only the mean of many is a prediction. A state's shares are as our DFT code divides it among the atoms, and another division would give other shares.", "caution": "Some of these results are doubtful; see the notes after them.", "zero_of_the_shifts": "The blank only adds HfO₂ to HfO₂, which should shift nothing, yet its vacuum step lies 0.26 ± 0.05 V from that of the stack with no layer, for an unknown cause. So the zero of these shifts is unsure by about that much, and those from the blank were mostly more negative than the measured ones. This layer's mean shift is negative from the blank and positive from the stack with no layer, so the calculation doesn't show which way it moves a threshold.", "threshold_shift_of_all_cells_V": {"mean": -0.193, "standard_error": 0.067, "cells": 126, "mean_from_the_stack_with_no_layer": 0.059}, "r2SCAN": {"vacuum_step_hafnia_less_silica_eV": -1.53, "slab_gap_eV": 3.349, "highest_filled_state_shares": {"O": 0.95, "Si": 0.0, "Hf": 0.02, "In": 0.02, "Ho": 0.01}, "lowest_empty_state_shares": {"O": 0.57, "Si": 0.03, "Hf": 0.03, "In": 0.34, "Ho": 0.02}, "threshold_shift_V": -0.393, "largest_force_left_eV_per_angstrom": 0.096, "dopants": {"Ho": {"effective_coordination_number": 4.82, "oxygen_bond_angstrom": 2.275, "share_of_its_oxygens_on_Si": 0.67, "share_of_its_oxygens_on_Hf": 0.25}, "In": {"effective_coordination_number": 4.36, "oxygen_bond_angstrom": 2.109, "share_of_its_oxygens_on_Si": 0.37, "share_of_its_oxygens_on_Hf": 0.47}}, "Si_O_Si_bridges": 43, "oxygens_on_one_Si": 10, "O_O_bonds": 0}, "structure_from_the_learned_potentials": {"cell_angstrom": [10.5, 10.5, 29.0], "elements": "O O O O O Si O Si O O O O Si O Si O Si O Si O O O O Si O Si Si Si O Si O O O Si O Si Si O Si Si O O Si O O Si O Si O O O O O O O Si Si O O O O Si O O O O O O Si O O Si O O O O Hf O Hf Hf Hf Hf O O O O O O O Hf O O O O O O Hf O Hf Hf O O O O O O Hf O O O O Hf O Hf O O O Hf O Hf O O O O Hf O O O O O Hf Hf Hf O O Hf Hf O O Hf O Hf Hf Hf In O In Ho O O Ho O O In O In In In O O O O O O", "tags": "11101000101010011001111111101001000111111101001000110011101000000100001011211122222121222121112122121111212211212121222222112212221211111211211211111111111111111111", "positions_angstrom": [[2.569, 4.007, 13.996], [2.359, 7.741, 9.839], [5.562, 5.967, 10.821], [7.817, 4.798, 7.96], [10.492, 4.711, 14.463], [1.522, 1.25, 6.209], [5.402, 3.393, 7.703], [4.64, 0.647, 6.34], [7.532, 0.438, 18.269], [2.52, 8.545, 5.389], [3.844, 4.478, 9.728], [1.077, 5.396, 6.69], [4.523, 0.298, 9.378], [9.558, 6.74, 7.921], [8.636, 4.002, 6.804], [9.465, 1.086, 9.452], [2.524, 7.632, 11.453], [3.071, 0.876, 6.095], [10.462, 2.067, 8.562], [3.8, 8.555, 11.849], [8.823, 7.987, 14.054], [7.746, 6.8, 9.863], [0.687, 2.237, 13.978], [10.31, 3.83, 10.788], [9.529, 0.259, 12.171], [5.165, 8.728, 12.673], [1.472, 0.928, 14.764], [1.106, 8.886, 6.106], [0.761, 4.237, 12.039], [4.436, 5.568, 5.708], [0.708, 10.421, 5.646], [0.675, 2.977, 9.714], [4.964, 9.688, 5.707], [10.241, 6.297, 6.502], [1.336, 2.779, 5.604], [5.908, 0.512, 11.208], [4.215, 5.173, 11.122], [7.349, 1.158, 11.152], [4.17, 3.783, 13.757], [8.965, 1.237, 11.02], [3.027, 6.105, 11.718], [9.593, 5.013, 9.955], [2.011, 4.146, 6.236], [7.307, 10.477, 15.138], [1.316, 8.785, 7.733], [4.153, 4.334, 8.188], [4.491, 4.051, 12.209], [5.995, 3.208, 6.179], [0.04, 7.7, 5.724], [4.352, 5.691, 7.329], [6.47, 7.967, 12.085], [5.362, 1.876, 16.572], [7.597, 3.036, 6.073], [9.241, 5.176, 5.834], [3.032, 10.201, 9.313], [1.027, 3.808, 13.589], [6.962, 6.605, 11.296], [9.753, 3.099, 7.545], [7.819, 5.699, 12.297], [5.626, 4.54, 5.314], [3.855, 8.33, 7.628], [4.02, 8.399, 5.998], [4.667, 7.1, 5.262], [5.421, 1.825, 5.575], [1.115, 1.322, 7.754], [5.67, 9.83, 10.075], [2.792, 3.655, 7.589], [5.012, 0.698, 7.924], [2.661, 8.774, 8.65], [3.067, 4.83, 5.194], [4.824, 2.38, 14.065], [8.626, 5.834, 8.89], [4.917, 4.958, 17.795], [7.307, 2.967, 18.005], [2.262, 1.994, 23.805], [3.996, 7.566, 18.276], [4.006, 9.228, 19.663], [7.573, 5.583, 18.255], [7.512, 8.391, 23.378], [2.26, 5.805, 22.282], [0.512, 8.392, 23.38], [0.512, 3.141, 23.38], [7.512, 6.918, 21.99], [5.717, 0.236, 20.156], [0.511, 9.643, 21.796], [2.468, 6.611, 16.266], [0.512, 1.67, 21.99], [5.763, 7.246, 23.804], [0.512, 4.393, 21.797], [5.923, 6.831, 18.286], [9.26, 9.685, 23.751], [2.304, 5.241, 19.782], [9.162, 3.037, 19.815], [2.033, 1.397, 16.216], [9.261, 1.994, 23.804], [9.283, 0.288, 20.181], [4.012, 8.391, 23.381], [7.511, 1.668, 21.99], [5.704, 1.548, 18.526], [5.761, 5.805, 22.282], [7.689, 8.227, 17.875], [0.871, 2.598, 18.735], [5.764, 5.602, 20.151], [0.369, 0.146, 18.154], [2.261, 7.244, 23.806], [9.217, 8.253, 19.876], [5.761, 0.556, 22.279], [9.262, 7.244, 23.805], [4.045, 10.483, 18.077], [2.202, 8.179, 19.838], [4.01, 4.391, 21.799], [0.488, 9.335, 19.682], [7.511, 9.642, 21.794], [2.099, 6.777, 18.176], [4.01, 9.641, 21.797], [5.8, 3.01, 20.011], [2.259, 9.686, 23.754], [2.261, 0.556, 22.28], [0.512, 6.919, 21.991], [9.262, 0.556, 22.279], [5.761, 1.995, 23.805], [5.761, 4.437, 23.756], [9.57, 2.226, 16.53], [9.311, 5.582, 20.122], [7.511, 3.14, 23.38], [4.012, 1.669, 21.991], [0.261, 5.266, 17.971], [4.011, 6.917, 21.994], [7.509, 4.392, 21.797], [2.258, 4.436, 23.757], [7.462, 4.18, 19.679], [9.262, 5.805, 22.281], [7.553, 9.476, 19.668], [2.708, 0.24, 14.046], [6.058, 7.131, 16.248], [2.252, 1.203, 18.188], [4.223, 4.259, 19.6], [9.261, 4.434, 23.753], [5.887, 8.273, 19.756], [9.31, 1.531, 18.439], [5.762, 9.686, 23.753], [0.381, 4.212, 19.717], [9.229, 6.844, 18.319], [4.012, 3.14, 23.381], [8.652, 5.86, 14.126], [7.883, 3.938, 15.098], [10.332, 9.105, 13.194], [8.822, 1.424, 14.641], [9.241, 2.787, 11.465], [4.893, 4.884, 14.759], [4.757, 0.494, 14.926], [4.729, 1.456, 10.539], [4.878, 8.488, 14.251], [7.607, 8.5, 15.714], [1.194, 7.963, 12.267], [4.231, 6.797, 15.372], [9.624, 4.312, 16.377], [6.106, 3.813, 16.261], [0.467, 7.915, 18.055], [3.675, 2.549, 18.747], [5.554, 10.356, 12.667], [0.103, 10.473, 14.786], [2.252, 0.224, 20.087], [9.014, 6.369, 16.224]]}, "structure_after_r2SCAN": {"cell_angstrom": [10.5, 10.5, 29.0], "elements": "O O O O O Si O Si O O O O Si O Si O Si O Si O O O O Si O Si Si Si O Si O O O Si O Si Si O Si Si O O Si O O Si O Si O O O O O O O Si Si O O O O Si O O O O O O Si O O Si O O O O Hf O Hf Hf Hf Hf O O O O O O O Hf O O O O O O Hf O Hf Hf O O O O O O Hf O O O O Hf O Hf O O O Hf O Hf O O O O Hf O O O O O Hf Hf Hf O O Hf Hf O O Hf O Hf Hf Hf In O In Ho O O Ho O O In O In In In O O O O O O", "tags": "11101000101010011001111111101001000111111101001000110011101000000100001011211122222121222121112122121111212211212121222222112212221211111211211211111111111111111111", "positions_angstrom": [[2.869, 4.074, 13.806], [2.439, 7.734, 9.846], [5.594, 6.189, 10.718], [7.817, 4.798, 7.96], [10.797, 4.794, 14.247], [1.522, 1.25, 6.209], [5.402, 3.393, 7.703], [4.64, 0.647, 6.34], [8.013, 0.438, 18.03], [2.52, 8.545, 5.389], [3.872, 4.554, 9.721], [1.077, 5.396, 6.69], [4.524, 0.331, 9.386], [9.558, 6.74, 7.921], [8.636, 4.002, 6.804], [9.456, 1.133, 9.477], [2.645, 7.667, 11.458], [3.071, 0.876, 6.095], [10.462, 2.067, 8.562], [3.926, 8.588, 11.847], [9.028, 8.029, 13.959], [7.819, 6.858, 9.846], [0.996, 2.321, 13.8], [10.418, 3.873, 10.736], [9.502, 0.372, 12.205], [5.295, 8.849, 12.636], [1.751, 0.98, 14.523], [1.106, 8.886, 6.106], [0.997, 4.297, 11.858], [4.436, 5.568, 5.708], [0.708, 10.421, 5.646], [0.724, 2.978, 9.663], [4.964, 9.688, 5.707], [10.241, 6.297, 6.502], [1.336, 2.779, 5.604], [5.931, 0.669, 11.186], [4.336, 5.28, 11.07], [7.351, 1.375, 11.133], [4.469, 3.826, 13.607], [8.968, 1.351, 11.034], [3.149, 6.145, 11.757], [9.619, 5.018, 9.934], [2.011, 4.146, 6.236], [7.606, 10.64, 14.95], [1.316, 8.785, 7.733], [4.153, 4.334, 8.188], [4.82, 4.157, 12.081], [5.995, 3.208, 6.179], [0.04, 7.7, 5.724], [4.352, 5.691, 7.329], [6.604, 8.098, 12.054], [5.67, 1.914, 16.386], [7.597, 3.036, 6.073], [9.241, 5.176, 5.834], [3.048, 10.197, 9.323], [1.33, 3.889, 13.396], [7.019, 6.713, 11.27], [9.753, 3.099, 7.545], [7.82, 5.777, 12.291], [5.626, 4.54, 5.314], [3.855, 8.33, 7.628], [4.02, 8.399, 5.998], [4.667, 7.1, 5.262], [5.421, 1.825, 5.575], [1.115, 1.322, 7.754], [5.736, 9.948, 10.082], [2.792, 3.655, 7.589], [5.012, 0.698, 7.924], [2.661, 8.774, 8.65], [3.067, 4.83, 5.194], [5.064, 2.396, 13.882], [8.626, 5.834, 8.89], [5.319, 4.956, 17.582], [7.701, 2.984, 17.736], [2.738, 1.938, 23.551], [4.442, 7.573, 17.987], [4.466, 9.201, 19.398], [8.009, 5.583, 18.04], [7.987, 8.336, 23.124], [2.736, 5.75, 22.029], [0.987, 8.337, 23.127], [0.987, 3.086, 23.126], [7.988, 6.863, 21.736], [6.168, 0.199, 19.889], [0.986, 9.588, 21.542], [2.84, 6.537, 16.066], [0.988, 1.614, 21.736], [6.238, 7.191, 23.55], [0.988, 4.337, 21.544], [6.359, 6.801, 18.054], [9.735, 9.63, 23.497], [2.769, 5.205, 19.575], [9.621, 3.004, 19.524], [2.539, 1.348, 15.926], [9.736, 1.938, 23.55], [9.772, 0.247, 19.922], [4.488, 8.336, 23.127], [7.986, 1.613, 21.736], [6.177, 1.545, 18.282], [6.236, 5.749, 22.028], [8.116, 8.228, 17.617], [1.342, 2.556, 18.487], [6.219, 5.567, 19.909], [0.865, 0.104, 17.892], [2.737, 7.189, 23.552], [9.663, 8.224, 19.619], [6.236, 0.5, 22.026], [9.737, 7.189, 23.552], [4.493, 10.442, 17.784], [2.673, 8.139, 19.607], [4.485, 4.336, 21.545], [0.949, 9.288, 19.43], [7.986, 9.587, 21.54], [2.534, 6.733, 17.964], [4.485, 9.586, 21.543], [6.268, 2.978, 19.78], [2.734, 9.631, 23.5], [2.736, 0.501, 22.027], [0.987, 6.864, 21.737], [9.737, 0.501, 22.025], [6.237, 1.94, 23.551], [6.236, 4.381, 23.502], [10.012, 2.224, 16.299], [9.776, 5.538, 19.872], [7.987, 3.085, 23.127], [4.487, 1.614, 21.737], [0.745, 5.242, 17.751], [4.486, 6.862, 21.74], [7.985, 4.336, 21.543], [2.734, 4.38, 23.503], [7.921, 4.152, 19.428], [9.737, 5.75, 22.027], [8.009, 9.453, 19.411], [2.905, 0.279, 13.699], [6.506, 7.078, 15.988], [2.731, 1.172, 17.946], [4.672, 4.217, 19.384], [9.736, 4.379, 23.5], [6.341, 8.24, 19.513], [9.829, 1.485, 18.185], [6.237, 9.631, 23.499], [0.84, 4.174, 19.472], [9.677, 6.823, 18.052], [4.487, 3.085, 23.128], [8.867, 5.903, 14.021], [8.244, 3.877, 14.88], [10.473, 9.212, 13.115], [9.068, 1.576, 14.397], [9.372, 2.864, 11.51], [5.215, 4.891, 14.618], [4.811, 0.576, 14.84], [4.695, 1.529, 10.515], [5.082, 8.634, 14.237], [7.798, 8.697, 15.516], [1.305, 8.02, 12.237], [4.609, 6.82, 15.233], [10.058, 4.281, 16.155], [6.468, 3.807, 16.038], [0.923, 7.89, 17.82], [4.116, 2.505, 18.576], [5.643, 10.472, 12.631], [0.357, 10.587, 14.643], [2.731, 0.184, 19.82], [9.458, 6.292, 16.044]]}, "notes_on_the_results": {"known_limit": "Where our DFT code holds a lanthanide's 4f shell in the core, it uses pslibrary's PAW files with an added f projector. That projector was set by agreement with VASP, so a repeat in VASP isn't wholly independent. "}, "run_times": ["melt and quench of 2 cells with the learned potential PET-MAD, 64 runs (164 atoms): 1,989 to 6,169 s each on 4 vCPUs (AMD EPYC, Intel Xeon).", "r²SCAN relaxation in our DFT code, 128 runs (164 atoms): 141 to 1,187 s each on 16 vCPUs (AMD EPYC, Intel Xeon).", "HSE06 single point in our DFT code, 4 runs (164 atoms): 423 to 1,317 s each on 16 vCPUs (AMD EPYC, Intel Xeon)."]}